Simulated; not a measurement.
{"material": "anatase TiO₂ with 2 Y for Ti and 2 interstitial Li in 8 formula units, in the lowest arrangement found, stress-free", "wanted": "its permittivity, soft modes and gap, as a capacitor's dielectric", "series": ["anatase TiO₂ with 2 Y for Ti in 8 formula units, made neutral, in the lowest arrangement found, stress-free: what makes it neutral changes", "anatase TiO₂ with 2 M for Ti and 2 interstitial Li in 8 formula units, in the lowest arrangement found, stress-free: M changes", "anatase TiO₂ with n times 1 Y for Ti and 1 interstitial Li, in the lowest arrangement found, stress-free: the share changes"], "method": "Plane-wave PAW DFT in VASP 6.6.1 (a patched build, r10), at 0 K and without spin, in a neutral periodic cell, Ti₆Y₂Li₂O₁₆. It has a cutoff of 600 eV, mostly the GW potentials, a correction for Pulay stress, and 8 k-points, moved a quarter of a step off Γ. The learned potential PET-MAD relaxed all 27 distinct arrangements of the added and missing atoms. It then searched for distortions from 201 shaken starts, and PBEsol relaxed its lowest minimum. The arrangements had two searches, of which the second and longer favoured symmetric ones, and replaced the first only if PBEsol put it 3 meV per formula unit lower. As the cell repeats, its added Y and Li atoms form endless rows of sites under 4 Å apart. Each functional relaxed the atoms and the lattice itself, and went on downhill wherever a vibration at Γ was unstable, alone or with a strain, whose stiffness was taken from the learned potential. So only distortions with this cell's period were tried. Force constants are by central differences: along all 75 directions in PBEsol, and along the soft and polar ones (13 in r²SCAN+rVV10 and 24 in the LDA) in the others, with PBEsol's between the rest. Optical permittivities and Born charges are by perturbation theory, which VASP doesn't have for meta-GGAs. So each permittivity that is labelled r²SCAN+rVV10 has that functional's structure and forces, but PBEsol's optical part and Born charges on that structure. For fields of 1 MV/cm, the atoms are relaxed at fixed strain under the field's forces on their zero-field Born charges, with the symmetry that the field leaves. Gaps are on a finer mesh through Γ. A hybrid's is for the r²SCAN+rVV10 structure, as PBEsol's gap there plus the hybrid's change from it on a coarse mesh. The dielectric-dependent hybrid is PBE0 with its share of exact exchange set to 1 over PBEsol's mean optical permittivity there.", "definitions": "Permittivities are relative and at fixed strain, for one domain with classical ions at 0 K, and have no part from moving walls, hopping defects or carriers. a, b and c are the conventional axes of the ideal anatase structure, as this cell deforms them. Where it shears them, values along a, b and c are along the three perpendicular directions that lie nearest to them. A mean is a third of the trace. A numerical range is for every force constant being 0.1 eV/Å² stiffer or softer, and a permittivity is given as over a value where a direction that carries a dipole is too flat to resolve. The permittivity between two fields is the change in electric displacement over the change in field, each applied to the relaxed cell. An axis's soft mode is the lowest transverse vibration that gives at least a tenth of the ions' permittivity along it, or else the one that gives most. Where several give about a tenth, a slight change in the forces can change which that is. A negative frequency is an imaginary one. A polar distortion is one that allows a polarisation which the ions on their ideal sites wouldn't, and may be only a dopant's off-centring. Shifts are from the nearest ideal sites, less the anions' mean shift. Their polarisation has no part from the electrons, and includes that of the atoms that move around a dopant or vacancy, which isn't ferroelectricity. Space groups hold within 0.012 Å, and coordinations are Hoppe's effective ones. A cell's framework is the bonds of the cations on Ti's sites, up to 1.3 times each one's mean length. The cell counts as its phase while it keeps most of the ideal framework's bonds, gains few others, and keeps roughly its shape, so it may be tilted, distorted, or rebuilt around a dopant.", "known_errors": ["Against measurements, where the first method is judged by marks that were set beforehand. In these checks alone, a cell with any polar distortion counts as having a 1/ε of 0, since none of the measured crystals is ferroelectric.", "1/ε of rutile, anatase, SnO₂ and GeO₂ at room temperature, in r²SCAN+rVV10, PBEsol and the LDA: 7 values are off by a mean 27%, 31% and 21%, or with signs −23%, −31% and −19% (mark 20%). That misses.", "1/ε of rutile, titanates and BaZrO₃ under 50 K, in r²SCAN+rVV10, PBEsol and the LDA: 6 values are off by a mean 32%, 49% and 31%, or with signs −27%, −49% and −2.7% (mark 20%). That misses.", "1/ε between undoped oxides or their axes, in r²SCAN+rVV10, PBEsol and the LDA: 20 changes are off by 23%, 24% and 26% of their mean size (mark 50%); the sign is right in 20, 20 and 20 of 20 (mark 80%). That passes. Scored again afterwards, with each polar cell's own permittivity: 20 changes are off by 24%, 26% and 26% of their mean size; the sign is right in 20, 19 and 20 of 20.", "1/ε with doping or alloying, in rutile, perovskites and MgO, where Al in rutile has only a sign, in r²SCAN+rVV10, PBEsol and the LDA: 7 changes are off by 132%, 122% and 136% of their mean size (mark 50%); the sign is right in 8, 5 and 7 of 10 (mark 80%). That misses. Scored again afterwards, with each polar cell's own permittivity: 7 changes are off by 62%, 72% and 63% of their mean size; the sign is right in 8, 6 and 7 of 10.", "SrTiO₃'s permittivity between ±1 MV/cm at room temperature, from a fit that is probably extrapolated, and which of two directions in rutile a field lowers more, in r²SCAN+rVV10, PBEsol and the LDA: 1 value is off by 39%, 54% and 17%, or with signs 39%, 54% and 17% (mark 30%); the sign is right in 1, 1 and 1 of 1 (mark 100%). That misses.", "Undoped oxides' soft modes at room temperature, in r²SCAN+rVV10, PBEsol and the LDA: 11 values are off by a mean 17%, 27% and 15%, or with signs −14%, −27% and −9% (mark 15%). That misses.", "Undoped oxides' lattice constants at room temperature, in r²SCAN+rVV10, PBEsol and the LDA: 12 values are off by a mean 0.2%, 0.3% and 1.2%, or with signs −0.2%, −0.3% and −1.2% (mark 0.5%). That passes.", "Undoped oxides' optical permittivity, which for the first method is PBEsol's on its structure, in r²SCAN+rVV10, PBEsol and the LDA: 7 values are off by a mean 15%, 16% and 15%, or with signs 15%, 16% and 15% (mark 10%). That misses.", "Undoped oxides' gaps, mostly optical ones, in HSE06, the dielectric-dependent hybrid, r²SCAN+rVV10, PBEsol and the LDA: 18 values are off by a mean 8%, 6%, 29%, 42% and 40%, or with signs −2.6%, 3.0%, −29%, −42% and −40% (mark 10%); 11 changes are off by 38%, 20%, 38%, 48% and 43% of their mean size (mark 50%); the sign is right in 10, 11, 10, 9 and 10 of 11 (mark 80%). That passes.", "A ferroelectric cell's permittivity is that of one frozen domain. So a dopant or strain that makes it more polar can lower it here, and yet raise it at room temperature, by bringing the Curie point nearer. No such permittivity has a check against measurements.", "A finer k-mesh moved a soft mode's force constant by up to 0.1 eV/Å² in rutile, anatase and SrTiO₃, which is about 3% of a permittivity of 100, and 30% of one of 1,000. Equivalent axes can differ by as much. Four cases were repeated whole on finer meshes, which moved their gaps by under 1%.", "In the first 63 repeats in Quantum ESPRESSO, with other potentials, PBEsol's 1/ε differed by a median 3%. Soft crystals differed more: KTaO₃'s permittivity was about 330 here and 2,500 there, and BaO's 109 and 75.", "A doped cell is one arrangement, and not an average over them. So the arrangement, and the cell's shape, can decide the sign of a change, and of a trend with the share.", "The learned potential slightly favours polar forms. Of the first 135 cells that were searched again from another seed, two ended lower, by 1 and 4 meV per formula unit. "], "doubts": ["Some of these results are doubtful; see the notes after them."], "static_permittivity_along_a_b_c": {"r²SCAN+rVV10": [31.2, 44.4, 26.6], "PBEsol": [30.0, 43.1, 27.4], "LDA": [30.0, 54.0, 28.6]}, "mean_static_permittivity": {"r²SCAN+rVV10": 34.1, "PBEsol": 33.5, "LDA": 37.5}, "principal_static_permittivities": {"r²SCAN+rVV10": [23.9, 31.6, 46.7], "PBEsol": [24.5, 30.9, 45.2], "LDA": [26.8, 31.2, 54.6]}, "optical_permittivity_along_a_b_c": {"PBEsol on the r²SCAN+rVV10 structure": [5.48, 5.85, 5.23], "PBEsol": [5.42, 5.81, 5.22], "LDA": [5.52, 5.97, 5.39]}, "along b (the most polarisable axis in PBEsol)": {"static_permittivity's_numerical_range": {"r²SCAN+rVV10": [43.4, 45.6], "PBEsol": [42.3, 44.1], "LDA": [51.1, 57.8]}, "permittivity_between_fields_of_±1_MV_per_cm": {"r²SCAN+rVV10": 44.4, "PBEsol": 43.1, "LDA": 53.8}, "polarisation_gained_in_each_field_uC_per_cm2": {"r²SCAN+rVV10": [3.84, 3.84], "PBEsol": [3.72, 3.72], "LDA": [4.67, 4.67]}, "energy_stored_in_each_field_J_per_cm3": {"r²SCAN+rVV10": [1.92, 1.92], "PBEsol": [1.85, 1.85], "LDA": [2.33, 2.33]}}, "soft_mode_along_a_b_c_per_cm": {"r²SCAN+rVV10": [181, 165, 137], "PBEsol": [181, 160, 265], "LDA": [233, 93, 145]}, "its_share_of_the_ions'_permittivity": {"r²SCAN+rVV10": [0.11, 0.1, 0.12], "PBEsol": [0.12, 0.17, 0.16], "LDA": [0.32, 0.37, 0.21]}, "the_cell's_lowest_and_highest_optical_vibration_per_cm": {"PBEsol": [62, 846]}, "gap_eV": {"r²SCAN+rVV10": 2.5, "PBEsol": 2.11, "LDA": 2.07, "HSE06": 3.65, "dielectric-dependent hybrid": 3.75}, "dielectric-dependent_hybrid's_share_of_exact_exchange": 0.181, "space_group": {"r²SCAN+rVV10": "P-1", "PBEsol": "P-1", "LDA": "P-1"}, "a_b_c_A": {"r²SCAN+rVV10": [3.82, 3.686, 10.829], "PBEsol": [3.823, 3.683, 10.804], "LDA": [3.798, 3.626, 10.724]}, "angles_deg": {"r²SCAN+rVV10": [98.5, 89.3, 90.2], "PBEsol": [98.2, 89.4, 90.2], "LDA": [99.6, 88.9, 90.0]}, "volume_per_formula_unit_A3": {"r²SCAN+rVV10": 37.7, "PBEsol": 37.63, "LDA": 36.41}, "mean_polar_shift_of_Ti_along_a_b_c_A": {"r²SCAN+rVV10": [0.0, 0.0, 0.0], "PBEsol": [0.0, 0.0, 0.0], "LDA": [0.0, 0.0, 0.0]}, "what_explains_them_in_r²SCAN+rVV10": {"by_element": {"Ti": {"mean_bond_A": 1.916, "shortest_bond_A": 1.827, "coordination": 5.2, "largest_shift_A": 0.59, "mean_PBEsol_born_charge_along_a_b_c_e": [5.7, 6.47, 5.33]}, "Y": {"mean_bond_A": 2.328, "shortest_bond_A": 2.219, "coordination": 6.7, "largest_shift_A": 0.65, "mean_PBEsol_born_charge_along_a_b_c_e": [4.25, 4.06, 3.9]}, "O": {"largest_shift_A": 1.01, "mean_PBEsol_born_charge_along_a_b_c_e": [-2.78, -3.03, -2.59]}, "Li": {"mean_bond_A": 1.912, "shortest_bond_A": 1.872, "coordination": 5.0, "largest_shift_A": 0.49, "mean_PBEsol_born_charge_along_a_b_c_e": [0.89, 0.73, 0.79]}}, "framework's_bonds": {"ideal": 48, "lost": 2, "new": 2}, "valence_edge": {"over_the_mean_potential_at_the_oxygen_cores_eV": 122.39, "elements'_shares": {"O": 0.98}}, "conduction_edge": {"over_the_mean_potential_at_the_oxygen_cores_eV": 124.89, "elements'_shares": {"Ti": 0.96}}}, "changes": {"from": "anatase TiO₂, stress-free", "1000 over the mean static permittivity": {"r²SCAN+rVV10": 8.4, "PBEsol": 10.5, "LDA": 4.3, "methods_agree_on_the_sign": "yes"}, "the permittivity between fields of ±1 MV/cm along the most polarisable axis": {"r²SCAN+rVV10": -12.9, "PBEsol": -19.5, "LDA": 0.7, "methods_agree_on_the_sign": "too close to tell"}, "the gap, in eV": {"r²SCAN+rVV10": -0.05, "PBEsol": -0.03, "LDA": -0.04, "HSE06": -0.04, "dielectric-dependent hybrid": 0.25, "methods_agree_on_the_sign": "no"}}, "r²SCAN+rVV10_structure": {"cell_A": [[3.814, 3.668, -0.272], [3.826, -3.681, 0.319], [-0.058, 0.74, -10.803]], "fractional_positions": {"Ti": "0.0282 0.4844 0.5117; 0.5213 0.9794 0.5016; 0.3298 0.1773 0.2257; 0.2287 0.7706 0.7484; 0.7218 0.2656 0.7383; 0.4202 0.5727 0.0243", "Y": "0.9085 0.0880 0.0083; 0.8415 0.6620 0.2417", "O": "0.1315 0.4083 0.3338; 0.9730 0.5334 0.7027; 0.9952 0.0695 0.7932; 0.5240 0.9923 0.3279; 0.1459 0.3930 0.0908; 0.2788 0.2393 0.5282; 0.4981 0.0027 0.7037; 0.1133 0.9338 0.1718; 0.2519 0.7473 0.5463; 0.2260 0.7577 0.9221; 0.4712 0.5107 0.7218; 0.7770 0.2166 0.5473; 0.6367 0.8162 0.0782; 0.7548 0.6805 0.4568; 0.6185 0.3417 0.9162; 0.6041 0.3570 0.1592", "Li": "0.2300 0.2632 0.7074; 0.5200 0.4868 0.5426"}}, "notes_on_the_results": {"doubts": ["The anatase cell is partly rebuilt, since its framework has 2 bonds that the ideal phase lacks."]}, "run_times": ["a search with the learned potential PET-MAD (26 atoms): 157 s on 16 vCPUs (AMD EPYC).", "a search with the learned potential PET-MAD (26 atoms): 246 s on 32 vCPUs (AMD EPYC).", "PBEsol relaxation in VASP, 2 runs (26 atoms): 187 to 198 s each on 16 vCPUs (Intel Xeon).", "PBEsol forces on displaced atoms in VASP, 4 runs (26 atoms): 1,048 to 1,123 s each on 16 vCPUs (AMD EPYC, Intel Xeon).", "r²SCAN+rVV10 relaxation in VASP (26 atoms): 811 s on 16 vCPUs (AMD EPYC).", "PBEsol permittivity and Born charges by perturbation theory in VASP, 2 runs (26 atoms): 1,160 to 1,179 s each on 16 vCPUs (AMD EPYC).", "r²SCAN+rVV10 forces on displaced atoms in VASP, 4 runs (26 atoms): 610 to 869 s each on 16 vCPUs (AMD EPYC, Intel Xeon).", "r²SCAN+rVV10 relaxation under constant forces in VASP (26 atoms): 904 s on 16 vCPUs (AMD EPYC).", "r²SCAN+rVV10 levels on a fine mesh in VASP (26 atoms): 390 s on 16 vCPUs (Intel Xeon).", "PBEsol relaxation under constant forces in VASP (26 atoms): 192 s on 16 vCPUs (AMD EPYC).", "PBEsol levels on a fine mesh in VASP, 2 runs (26 atoms): 208 to 432 s each on 16 vCPUs (AMD EPYC, Intel Xeon).", "LDA relaxation in VASP (26 atoms): 406 s on 16 vCPUs (AMD EPYC).", "LDA forces on displaced atoms in VASP, 3 runs (26 atoms): 247 to 837 s each on 16 vCPUs (AMD EPYC).", "LDA permittivity and Born charges by perturbation theory in VASP (26 atoms): 2,808 s on 16 vCPUs (AMD EPYC).", "LDA relaxation under constant forces in VASP (26 atoms): 264 s on 16 vCPUs (AMD EPYC).", "LDA levels on a fine mesh in VASP (26 atoms): 343 s on 16 vCPUs (AMD EPYC).", "HSE06 single point in VASP (26 atoms): 500 s on 32 vCPUs (Intel Xeon).", "dielectric-dependent hybrid single point in VASP (26 atoms): 546 s on 32 vCPUs (Intel Xeon)."]}